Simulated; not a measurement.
{"formula": "Sr2NiO3Cl", "space_group": "P4/nmm", "property": "magnetic ordering temperature, exchange couplings and magnons", "method": {"name": "r²SCAN linear response, with a classical Monte Carlo", "program": "The DFT code and UppASD 6.0.2"}, "notes": ["These values belong to the calculated collinear order, which may well not be the real one, and another order would have others.", "The spins are turned slightly, with all the electrons free to relax, and the energy is mapped on E = −Σ J e·e over pairs of unit vectors, so a positive J favours parallel spins.", "The response leaves out the U with which the crystal was relaxed.", "The Curie–Weiss temperature is much rougher than an ordering temperature, and can have the wrong sign where couplings compete.", "A coupling's neighbours are the number of such pairs that an atom of its first site has, on average.", "The remaining notes are on the crystal's structure and ground state.", "r²SCAN+U can choose the wrong magnetic order, or give one to a crystal that really has none."], "caution": "Some of these results are doubtful; see the notes after them.", "structure": {"origin_choice": 2, "cell": {"a": 3.857, "c": 14.491}, "sites": [["Sr", "2c", 0.25, 0.25, 0.0949], ["Sr", "2c", 0.25, 0.25, 0.339], ["Ni", "2c", 0.25, 0.25, 0.7936], ["O", "2c", 0.25, 0.25, 0.9257], ["O", "4f", 0.75, 0.25, 0.2254], ["Cl", "2c", 0.25, 0.25, 0.5789]], "relaxed_in": "r²SCAN+U (U = 2.4 eV on Ni)", "starting_structure": "a calculated one from the Materials Project"}, "values": {"curie_temperature_K": 212, "mean_field_temperature_K": 340, "curie_weiss_temperature_K": 340, "model_keeps_the_order": true, "magnon_bandwidth_meV": 265, "spin_wave_stiffness_meV_Å2": 184, "exchange_stiffness_pJ_per_m": 0.68, "mean_spins_with_what_they_induce_μB": {"Ni": 1.0}, "chief_couplings": [{"pair": "Ni–Ni", "distance_Å": 3.86, "neighbours": 4, "J_meV": 15.7}, {"pair": "Ni–Ni", "distance_Å": 5.45, "neighbours": 4, "J_meV": 1.1}, {"pair": "Ni–Ni", "distance_Å": 6.57, "neighbours": 4, "J_meV": 2.7}, {"pair": "Ni–Ni", "distance_Å": 7.71, "neighbours": 4, "J_meV": 3.3}, {"pair": "Ni–Ni", "distance_Å": 14.49, "neighbours": 2, "J_meV": 0.01}]}, "ground_state": {"method": "r²SCAN+U", "program": "dft", "energy_above_hull_meV_per_atom": 17, "magnetic_order": "ferromagnetic", "kind_of_order_is_decided_in_this_method": false}, "notes_on_the_results": {"notes": ["An oxide or a halide without a gap is often a false metal, whose couplings can be far from the real crystal's.", "In this calculation it is a metal.", "All of one atom's couplings add up to: Ni +87.9 meV. The model fades them out between 12 and 24 Å, and each sum is of the faded ones, though the chief couplings are given whole.", "In the model this order is stable against every small turn, so no spiral, canting or other order lies lower.", "In one direction its order has next to no stiffness, since its layers or chains are hardly coupled or since couplings cancel, and a lone layer or chain of such spins never quite orders. So the Monte Carlo's figure is only an estimate: the temperature at which the order spreads across the finite sample that was simulated, or across one of its layers. Whether and where the real crystal orders would depend on its anisotropy and on quantum fluctuations, which are left out.", "The magnons are from linear spin-wave theory without anisotropy. Their stiffness is the geometric mean of three principal values that run from 11 to 750 meV Å². The higher magnons would be broadened by the electrons' spin flips. The model holds these small moments at a fixed size, so its magnons may be far off.", "The response is on a k-mesh of 400 points, with a smearing of 0.1 eV.", "Moments this small change their size as they turn, which the model leaves out, so the temperatures may be wrong by a factor of two or more.", "A metal's distant couplings converge slowly. In our test on 142 metals of up to 16 atoms, by the force theorem, a k-mesh 1.5 times as fine, with the couplings faded out by 36 Å, changed the mean-field temperature by a median 1%. It changed those stiffnesses and magnon speeds that we would give as values by a median 3%, and one in ten by over 14%, and it reversed the order's stability against small turns in 9 of the metals.", "The remaining notes are on the crystal's structure and ground state.", "The magnetic order is undecided, since the lowest states are too close to rank with confidence.", "The Ni ions lie on a symmetry axis and, by a rough count from the net moment, may have their d level partly filled, and no run started from a Jahn–Teller distortion that alternates from ion to ion. So r²SCAN+U could have missed a gap that needs such a distortion, or an order of the orbitals or charges.", "The crystal comes out as a metal with its U, which suits insulators: a U favours moments, and an order of charges or orbitals that would open a gap can be missed."]}, "run_times": {"this_property": ["r²SCAN single point (14 atoms, 64 k-points, spin-polarised, light settings): 20 s on 4 vCPUs (AMD EPYC).", "r²SCAN single point with exchange couplings (14 atoms, 400 k-points, spin-polarised): 6.2 min on 8 vCPUs (Intel Xeon).", "UppASD, classical Heisenberg Monte Carlo temperature scan with the model's ground state and spin waves (2 spins and 526 couplings per cell, supercells of some thousands of spins): 5.3 min on 2 vCPUs (Intel Xeon).", "Together these used 62 vCPU-minutes."]}}